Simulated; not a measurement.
{"material": "amorphous Dy₀.₆Al₀.₄O₀.₉₁N₀.₃₉ on monolayer MoSe₂", "family": "amorphous insulators on monolayer channels", "design": {"channel": "MoSe2", "host": "Dy", "guest": "Al", "share": 0.4, "nitrogen": 0.3}, "what": "one periodic stack of amorphous Dy₀.₆Al₀.₄O₀.₉₁N₀.₃₉ and monolayer MoSe₂, with two interfaces", "formula": "Al23Dy34Mo12H8N23O55Se24", "method": "A stack is periodic, with one perfect trigonal prismatic sheet of 12 formula units between the two faces of a film of the insulator. The film was melted and quenched alone by the learned potential PET-MAD, with every mass set to 25 u, and four hydrogens on each face, which extra anions balance (two H₂O in an oxide). Restraints kept it within 21 Å, the anions apart, and each hydrogen on an anion near its face. That potential, with D3's dispersion, laid the sheet on the film and set the stack's height. Then r²SCAN+rVV10 relaxed its atoms for up to about eight steps at Γ, and r²SCAN at one other k-point lined up the sheet and the film's middle by the potentials at their atoms. The insulator's edges are medians over 6 cells of the glass alone, which PET-MAD quenched and r²SCAN relaxed. They are from PBE0 with 1/ε∞ of exact exchange, in one snapshot of PET-MAD's zero-point and 300 K vibrations. The sheet is cut from the 2H crystal, as r²SCAN+rVV10 relaxes that. Its edges are the free sheet's in HSE06, each moved as spin–orbit coupling moves r²SCAN's. The code is our DFT code, but for the crystal, the spin–orbit shifts and the glass's ε∞, which are VASP's.", "check_against_measurements": {"summary": "This method failed its check, against 20 barriers for holes by photoemission on MoS₂ and WS₂ of one or more layers. A change of insulator was 1.31 eV off (root mean square), where 0.5 was allowed and predicting no change gives 1.28. The values were 1.0 eV off, and the worst, one each of TiO₂ and ZnO, 2.5 eV. Three changes of channel on silica were 0.95 eV off, against 0.57. Six conduction edges by internal photoemission were from 0.4 eV too low to 1.4 eV too high. These figures are from before hydrogen was tethered to the anions in the melt. The channel's gap, which the barrier for electrons subtracts, is unchecked, as are the density, the permittivity and the bonds.", "properties": {}}, "known_limit": "Where our DFT code holds a lanthanide's 4f shell in the core, it uses pslibrary's PAW files with an added f projector. That projector was set by agreement with VASP, so a repeat in VASP isn't wholly independent.", "caveats": ["The barriers rest on the dipoles of the film's faces, which the potential and the assumed amount of hydrogen set, and the standard errors leave that out. The potential feels no long-range field, and nothing keeps a film unpolarised. So a stack's barriers are for the film's middle, between faces whose own can differ by 2 eV. An insulator that is grown on a sheet may meet it quite differently, and its screening of the sheet's gap isn't included.", "A stack has a gap if r²SCAN gives it over 0.3 eV at its one k-point. The others are averaged in, and the mean is unsound if they are the majority.", "The learned potential treated Dy as Y. DFT has Dy with its 4f shell in the core, so the edges leave out any 4f levels.", "By our own rule, a cell is partly crystallised if its cations' strongest Bragg peak is over half a perfect crystal's. Glassy ones have 0.15 to 0.4 of it, and some lie between.", "The hybrid's gaps of these glasses can miss those of real films by about 2 eV either way. Silica's is 9.9 eV against a measured 8.9 (Afanas'ev and Stesmans, 2000).", "The quick quench leaves defects in some films, such as molecules of water, or silicon with under four anions."], "this_stack": {"electron_barrier_ev": 2.286, "hole_barrier_ev": 0.017, "r2scan_gap_at_one_k_point_ev": 0.653}, "mean_of_all_stacks": {"electron_barrier_ev": 2.353, "hole_barrier_ev": -0.049, "percent_with_a_gap": 68.75}, "partly_crystallised": false, "strongest_bragg_peak_of_the_cations": 0.242, "closest_pair_across_without_hydrogen": {"atoms": "Se–O", "angstrom": 2.86}, "hydrogens_on_no_anion": 0, "oxygens_with_two_or_more_hydrogens": 0, "quench_ps": 14.1, "structure_from_learned_potential": {"lattice_angstrom": [[11.46, 0.0, 0.0], [-5.73, 9.924, 0.0], [0.0, 0.0, 25.411]], "sites_fractional": [["Mo", 0.217, 0.6903, 0.0666], ["Se", 0.8815, 0.3546, 0.9996], ["Se", 0.8823, 0.3586, 0.1306], ["Mo", 0.3821, 0.0238, 0.066], ["Se", 0.054, 0.6928, 0.0014], ["Se", 0.0489, 0.6895, 0.1308], ["Mo", 0.215, 0.1899, 0.065], ["Se", 0.8841, 0.8586, 0.9997], ["Se", 0.8815, 0.8557, 0.1309], ["Mo", 0.3818, 0.5227, 0.0653], ["Se", 0.0475, 0.1889, 0.0004], ["Se", 0.0494, 0.1901, 0.1308], ["Mo", 0.5473, 0.8552, 0.0661], ["Se", 0.2149, 0.5232, 0.0007], ["Se", 0.2154, 0.5221, 0.131], ["Mo", 0.5475, 0.3555, 0.0639], ["Se", 0.216, 0.0237, 0.0006], ["Se", 0.2155, 0.0247, 0.1308], ["Mo", 0.7163, 0.6931, 0.0641], ["Se", 0.381, 0.3565, 0.9991], ["Se", 0.3815, 0.3556, 0.1292], ["Mo", 0.883, 0.0232, 0.0659], ["Se", 0.5476, 0.6907, 0.9999], ["Se", 0.5488, 0.6883, 0.1304], ["Mo", 0.7152, 0.1913, 0.0656], ["Se", 0.3817, 0.8565, 0.0011], ["Se", 0.382, 0.8574, 0.1315], ["Mo", 0.8865, 0.5236, 0.0637], ["Se", 0.5482, 0.1883, 0.9997], ["Se", 0.5489, 0.193, 0.1302], ["Mo", 0.0495, 0.8576, 0.0659], ["Se", 0.7152, 0.524, 0.9997], ["Se", 0.7219, 0.5261, 0.1253], ["Mo", 0.048, 0.356, 0.0657], ["Se", 0.7147, 0.0226, 0.0012], ["Se", 0.7147, 0.0233, 0.1303], ["O", 0.0356, 0.7537, 0.6545], ["N", 0.511, 0.1437, 0.7611], ["O", 0.8516, 0.7982, 0.5793], ["O", 0.6863, 0.0376, 0.338], ["O", 0.7974, 0.2995, 0.5922], ["Al", 0.2396, 0.8318, 0.8584], ["N", 0.9611, 0.9551, 0.7413], ["O", 0.7439, 0.8803, 0.2798], ["O", 0.77, 0.3904, 0.8331], ["O", 0.1022, 0.6675, 0.3103], ["Dy", 0.0601, 0.7286, 0.3982], ["Al", 0.9955, 0.2335, 0.8332], ["Al", 0.9872, 0.2899, 0.3056], ["Dy", 0.462, 0.506, 0.7203], ["Al", 0.295, 0.3201, 0.8125], ["Dy", 0.2109, 0.4807, 0.6522], ["O", 0.0309, 0.3473, 0.8879], ["Al", 0.0581, 0.9337, 0.471], ["N", 0.5366, 0.0568, 0.2593], ["Dy", 0.7751, 0.5929, 0.8178], ["O", 0.9732, 0.1364, 0.278], ["O", 0.9769, 0.3543, 0.7915], ["Dy", 0.7287, 0.2118, 0.7908], ["O", 0.991, 0.171, 0.5365], ["N", 0.0139, 0.2799, 0.6842], ["O", 0.1397, 0.1684, 0.366], ["Dy", 0.8048, 0.9445, 0.5497], ["Al", 0.4965, 0.9771, 0.5614], ["Al", 0.5521, 0.0731, 0.3338], ["O", 0.2906, 0.9754, 0.6884], ["Dy", 0.5274, 0.7644, 0.3365], ["Dy", 0.0503, 0.9536, 0.8221], ["Dy", 0.745, 0.0538, 0.4249], ["O", 0.7628, 0.9484, 0.6355], ["O", 0.6002, 0.4366, 0.4136], ["O", 0.4175, 0.6391, 0.6681], ["O", 0.5767, 0.4872, 0.2171], ["O", 0.3083, 0.4365, 0.4193], ["O", 0.9683, 0.585, 0.5456], ["Dy", 0.7743, 0.9251, 0.7827], ["Al", 0.4639, 0.1003, 0.6872], ["O", 0.3522, 0.144, 0.5799], ["Dy", 0.3018, 0.406, 0.3365], ["Al", 0.4027, 0.9763, 0.7855], ["N", 0.5477, 0.1739, 0.3875], ["O", 0.0886, 0.5551, 0.7002], ["Dy", 0.9038, 0.8586, 0.6619], ["N", 0.5491, 0.8617, 0.4168], ["N", 0.5021, 0.5711, 0.3043], ["Al", 0.3092, 0.1109, 0.507], ["Al", 0.5465, 0.7813, 0.4811], ["O", 0.1218, 0.8572, 0.8932], ["O", 0.3764, 0.9392, 0.3414], ["Dy", 0.9513, 0.3363, 0.5334], ["N", 0.1443, 0.4393, 0.2832], ["O", 0.1189, 0.492, 0.5827], ["Dy", 0.1889, 0.2072, 0.58], ["O", 0.3781, 0.6341, 0.4883], ["Al", 0.9441, 0.394, 0.4163], ["N", 0.8877, 0.5065, 0.3862], ["O", 0.375, 0.8288, 0.7465], ["Dy", 0.9366, 0.9694, 0.3452], ["O", 0.5344, 0.2733, 0.6708], ["O", 0.2259, 0.8978, 0.2431], ["O", 0.3171, 0.8563, 0.5558], ["O", 0.1286, 0.9986, 0.5331], ["Al", 0.2278, 0.6214, 0.3032], ["Dy", 0.7907, 0.1505, 0.6563], ["Dy", 0.5831, 0.2776, 0.5906], ["O", 0.8079, 0.351, 0.7104], ["Dy", 0.3987, 0.935, 0.4379], ["N", 0.909, 0.9857, 0.4369], ["Al", 0.2618, 0.57, 0.4312], ["O", 0.9021, 0.6197, 0.8954], ["N", 0.2979, 0.2672, 0.498], ["Dy", 0.9442, 0.5346, 0.6285], ["O", 0.0767, 0.8924, 0.3308], ["Al", 0.4896, 0.2923, 0.7788], ["Al", 0.5541, 0.3208, 0.3566], ["N", 0.1188, 0.1855, 0.8175], ["O", 0.2821, 0.3421, 0.6477], ["O", 0.8346, 0.8096, 0.835], ["O", 0.9717, 0.6526, 0.7866], ["N", 0.4286, 0.9124, 0.8508], ["N", 0.6831, 0.4574, 0.3125], ["N", 0.9378, 0.7564, 0.4607], ["O", 0.3388, 0.4913, 0.7926], ["O", 0.3715, 0.7537, 0.2724], ["O", 0.851, 0.2831, 0.2713], ["Dy", 0.1388, 0.7628, 0.7309], ["O", 0.3002, 0.6125, 0.3625], ["N", 0.4043, 0.2795, 0.3168], ["Dy", 0.7283, 0.6859, 0.2724], ["Dy", 0.6364, 0.2887, 0.4622], ["Al", 0.7514, 0.5564, 0.3765], ["O", 0.5766, 0.7478, 0.7568], ["N", 0.0907, 0.4492, 0.461], ["Dy", 0.8825, 0.4857, 0.2914], ["O", 0.2275, 0.918, 0.7995], ["Al", 0.9805, 0.3895, 0.7248], ["Dy", 0.3958, 0.7013, 0.8076], ["O", 0.7423, 0.4992, 0.6368], ["Al", 0.3668, 0.9042, 0.2693], ["Al", 0.5211, 0.4298, 0.2805], ["N", 0.6245, 0.4658, 0.7514], ["N", 0.6628, 0.7101, 0.4854], ["Dy", 0.7402, 0.0612, 0.2531], ["Al", 0.0793, 0.7942, 0.2759], ["Dy", 0.2052, 0.9373, 0.6103], ["O", 0.9162, 0.6821, 0.2538], ["Dy", 0.4702, 0.4751, 0.4767], ["N", 0.2305, 0.9961, 0.4402], ["Dy", 0.2703, 0.079, 0.3563], ["O", 0.8127, 0.2659, 0.4603], ["O", 0.9577, 0.2759, 0.3732], ["O", 0.4318, 0.3138, 0.8403], ["Al", 0.8003, 0.7881, 0.4355], ["Dy", 0.9859, 0.5077, 0.8509], ["Al", 0.6859, 0.4092, 0.6974], ["O", 0.3397, 0.2833, 0.7466], ["N", 0.61, 0.937, 0.5232], ["O", 0.8242, 0.106, 0.8313], ["O", 0.4842, 0.1062, 0.5067], ["Dy", 0.1251, 0.1689, 0.7123], ["N", 0.5402, 0.0443, 0.6309], ["Dy", 0.1242, 0.2424, 0.4473], ["O", 0.6967, 0.0399, 0.7302], ["Dy", 0.5382, 0.8531, 0.6852], ["O", 0.2009, 0.6677, 0.8424], ["O", 0.2263, 0.7235, 0.4397], ["N", 0.7882, 0.7325, 0.3648], ["O", 0.087, 0.0404, 0.6383], ["Dy", 0.8059, 0.635, 0.5301], ["Dy", 0.1824, 0.6533, 0.5236], ["O", 0.6219, 0.421, 0.5225], ["H", 0.0366, 0.1496, 0.2501], ["H", 0.1506, 0.4302, 0.2433], ["H", 0.6105, 0.4391, 0.1971], ["H", 0.5318, 0.1265, 0.2359], ["H", 0.4939, 0.9721, 0.8789], ["H", 0.0484, 0.3243, 0.9222], ["H", 0.8462, 0.576, 0.9256], ["H", 0.0368, 0.7741, 0.9028]]}, "structure_after_r2scan": {"lattice_angstrom": [[11.46, 0.0, 0.0], [-5.73, 9.924, 0.0], [0.0, 0.0, 25.411]], "sites_fractional": [["Mo", 0.2484, 0.6955, 0.0674], ["Se", 0.9128, 0.3605, 0.0011], ["Se", 0.916, 0.3631, 0.1325], ["Mo", 0.4143, 0.0284, 0.0671], ["Se", 0.0836, 0.6954, 0.0015], ["Se", 0.082, 0.695, 0.1327], ["Mo", 0.2468, 0.1941, 0.0656], ["Se", 0.9151, 0.8623, 0.0012], ["Se", 0.9154, 0.8619, 0.1329], ["Mo", 0.4151, 0.5276, 0.0669], ["Se", 0.079, 0.1933, 0.0009], ["Se", 0.0821, 0.1952, 0.1321], ["Mo", 0.5798, 0.8608, 0.0676], ["Se", 0.2483, 0.5286, 0.0016], ["Se", 0.2478, 0.5274, 0.1321], ["Mo", 0.5785, 0.3598, 0.0665], ["Se", 0.2479, 0.0272, 0.0009], ["Se", 0.2475, 0.0294, 0.1321], ["Mo", 0.7482, 0.6976, 0.067], ["Se", 0.4138, 0.3613, 0.0003], ["Se", 0.4107, 0.3583, 0.1313], ["Mo", 0.9146, 0.0279, 0.0673], ["Se", 0.5811, 0.6959, 0.0015], ["Se", 0.5805, 0.6943, 0.1329], ["Mo", 0.7474, 0.1963, 0.0674], ["Se", 0.4146, 0.8617, 0.0017], ["Se", 0.4134, 0.8618, 0.133], ["Mo", 0.9181, 0.5287, 0.0661], ["Se", 0.5806, 0.1943, 0.0013], ["Se", 0.5801, 0.1962, 0.1326], ["Mo", 0.0814, 0.8613, 0.0669], ["Se", 0.7462, 0.528, 0.0029], ["Se", 0.7525, 0.529, 0.1292], ["Mo", 0.0801, 0.3608, 0.0666], ["Se", 0.7469, 0.0282, 0.0023], ["Se", 0.7475, 0.0287, 0.1329], ["O", 0.0253, 0.7502, 0.6534], ["N", 0.5032, 0.1395, 0.759], ["O", 0.845, 0.7956, 0.58], ["O", 0.681, 0.0471, 0.343], ["O", 0.7867, 0.2994, 0.5909], ["Al", 0.2352, 0.8263, 0.855], ["N", 0.9531, 0.9508, 0.7417], ["O", 0.734, 0.8828, 0.2847], ["O", 0.76, 0.3909, 0.8298], ["O", 0.0911, 0.6638, 0.3121], ["Dy", 0.049, 0.727, 0.3998], ["Al", 0.9871, 0.2327, 0.8325], ["Al", 0.9873, 0.2984, 0.2999], ["Dy", 0.4421, 0.4744, 0.7103], ["Al", 0.285, 0.3138, 0.8093], ["Dy", 0.2029, 0.4815, 0.6532], ["O", 0.0265, 0.3531, 0.8854], ["Al", 0.0498, 0.9356, 0.472], ["N", 0.5251, 0.0559, 0.2633], ["Dy", 0.7648, 0.5907, 0.815], ["O", 0.966, 0.1376, 0.278], ["O", 0.964, 0.3477, 0.7889], ["Dy", 0.7207, 0.2084, 0.7888], ["O", 0.9767, 0.1681, 0.538], ["N", 0.0069, 0.2769, 0.6817], ["O", 0.1302, 0.165, 0.3679], ["Dy", 0.7989, 0.941, 0.5496], ["Al", 0.4918, 0.9799, 0.5603], ["Al", 0.5388, 0.0701, 0.3384], ["O", 0.2786, 0.9744, 0.6854], ["Dy", 0.5122, 0.7632, 0.3362], ["Dy", 0.0429, 0.9484, 0.8208], ["Dy", 0.7287, 0.0424, 0.4312], ["O", 0.7509, 0.9424, 0.6347], ["O", 0.5854, 0.4355, 0.4141], ["O", 0.4113, 0.6343, 0.6702], ["O", 0.5859, 0.4985, 0.218], ["O", 0.3001, 0.436, 0.4192], ["O", 0.9606, 0.5812, 0.5459], ["Dy", 0.7689, 0.9266, 0.7849], ["Al", 0.4522, 0.0974, 0.6849], ["O", 0.3388, 0.1417, 0.5797], ["Dy", 0.2897, 0.4042, 0.3361], ["Al", 0.3963, 0.9709, 0.7826], ["N", 0.5257, 0.1723, 0.3893], ["O", 0.0782, 0.5519, 0.6998], ["Dy", 0.8938, 0.8535, 0.6624], ["N", 0.5334, 0.8537, 0.4169], ["N", 0.4924, 0.5716, 0.3044], ["Al", 0.299, 0.1135, 0.5077], ["Al", 0.5369, 0.7782, 0.4815], ["O", 0.1221, 0.8514, 0.8935], ["O", 0.3638, 0.9336, 0.344], ["Dy", 0.9418, 0.3357, 0.5333], ["N", 0.1447, 0.4439, 0.2771], ["O", 0.1128, 0.4879, 0.5824], ["Dy", 0.1738, 0.2048, 0.5808], ["O", 0.3692, 0.6319, 0.489], ["Al", 0.9393, 0.3953, 0.4158], ["N", 0.8745, 0.5053, 0.3893], ["O", 0.366, 0.8268, 0.7408], ["Dy", 0.9297, 0.973, 0.3476], ["O", 0.5219, 0.2715, 0.6686], ["O", 0.2134, 0.894, 0.2444], ["O", 0.3118, 0.8614, 0.5495], ["O", 0.1148, 0.0018, 0.534], ["Al", 0.2177, 0.6202, 0.3021], ["Dy", 0.7824, 0.1477, 0.6541], ["Dy", 0.5736, 0.2747, 0.5882], ["O", 0.7991, 0.3472, 0.7074], ["Dy", 0.386, 0.9311, 0.4434], ["N", 0.8996, 0.9853, 0.4383], ["Al", 0.2536, 0.5696, 0.4311], ["O", 0.8983, 0.6154, 0.8939], ["N", 0.2863, 0.2689, 0.499], ["Dy", 0.9327, 0.5299, 0.6287], ["O", 0.0679, 0.8919, 0.3328], ["Al", 0.4829, 0.2872, 0.7791], ["Al", 0.539, 0.3205, 0.3569], ["N", 0.1085, 0.1815, 0.8166], ["O", 0.277, 0.3417, 0.6485], ["O", 0.8298, 0.8095, 0.8362], ["O", 0.961, 0.654, 0.7841], ["N", 0.4219, 0.9021, 0.8466], ["N", 0.6719, 0.4568, 0.3145], ["N", 0.9317, 0.7578, 0.4629], ["O", 0.3248, 0.4787, 0.7823], ["O", 0.3609, 0.7542, 0.2722], ["O", 0.8442, 0.2859, 0.2695], ["Dy", 0.1323, 0.7632, 0.7288], ["O", 0.2874, 0.6084, 0.3617], ["N", 0.3925, 0.2796, 0.3152], ["Dy", 0.7218, 0.6887, 0.2787], ["Dy", 0.6325, 0.2929, 0.4612], ["Al", 0.7388, 0.5539, 0.3788], ["O", 0.5768, 0.7615, 0.7573], ["N", 0.0835, 0.4495, 0.4618], ["Dy", 0.871, 0.4836, 0.2957], ["O", 0.2212, 0.9146, 0.7975], ["Al", 0.9705, 0.3838, 0.7225], ["Dy", 0.3838, 0.6901, 0.7978], ["O", 0.732, 0.4973, 0.6356], ["Al", 0.3549, 0.9041, 0.2721], ["Al", 0.5129, 0.4323, 0.2801], ["N", 0.6137, 0.4593, 0.7496], ["N", 0.656, 0.7115, 0.4867], ["Dy", 0.7295, 0.0629, 0.2589], ["Al", 0.0681, 0.7909, 0.2784], ["Dy", 0.1914, 0.9338, 0.6078], ["O", 0.9059, 0.6787, 0.2558], ["Dy", 0.4607, 0.4756, 0.4779], ["N", 0.2236, 0.9988, 0.443], ["Dy", 0.263, 0.0783, 0.3586], ["O", 0.8066, 0.2629, 0.4577], ["O", 0.9743, 0.3042, 0.3675], ["O", 0.4239, 0.3155, 0.8392], ["Al", 0.7938, 0.7874, 0.4374], ["Dy", 0.9782, 0.508, 0.845], ["Al", 0.6759, 0.4038, 0.6956], ["O", 0.3278, 0.2649, 0.7459], ["N", 0.6048, 0.941, 0.5204], ["O", 0.815, 0.1072, 0.8328], ["O", 0.4838, 0.1142, 0.5085], ["Dy", 0.1129, 0.1621, 0.7125], ["N", 0.5323, 0.043, 0.6298], ["Dy", 0.1156, 0.2443, 0.4476], ["O", 0.6956, 0.0432, 0.7288], ["Dy", 0.5391, 0.8523, 0.6839], ["O", 0.1915, 0.6636, 0.8344], ["O", 0.2156, 0.7209, 0.4399], ["N", 0.7815, 0.731, 0.3672], ["O", 0.0742, 0.0358, 0.6383], ["Dy", 0.797, 0.6324, 0.5312], ["Dy", 0.1727, 0.6494, 0.5237], ["O", 0.6119, 0.4209, 0.5218], ["H", 0.0269, 0.1417, 0.2508], ["H", 0.1602, 0.4417, 0.2376], ["H", 0.6409, 0.4629, 0.2049], ["H", 0.5243, 0.1295, 0.2412], ["H", 0.4923, 0.9602, 0.8736], ["H", 0.0769, 0.3509, 0.9152], ["H", 0.8352, 0.5669, 0.9216], ["H", 0.036, 0.7687, 0.902]]}, "definitions": "The barrier for holes is the channel's valence edge less the insulator's, and that for electrons is the insulator's conduction edge less the channel's. By our own rule, the glass's valence edge passes over one filled level for every 20 anions, which in oxides usually puts it 0.2 to 0.7 eV under the highest, and with nitrogen can put it further. Its conduction edge passes over up to as many empty levels that are spread over fewer than ten atoms.", "run_times": ["r²SCAN and HSE06 on the channel in our DFT code, 2 runs (3 to 12 atoms): 10 to 58 s each on 16 vCPUs (AMD EPYC).", "melt, quench and vibrations of the glass with PET-MAD, 6 runs (108 atoms): 2,510 to 3,052 s each on 4 vCPUs (AMD EPYC).", "r²SCAN relaxation of the glass in our DFT code, 6 runs (108 atoms): 122 to 283 s each on 16 vCPUs (AMD EPYC).", "levels of the glass in our DFT code, once with HSE06 and twice with dielectric-dependent PBE0, 6 runs (108 atoms): 215 to 711 s each on 16 vCPUs (AMD EPYC, Intel Xeon).", "melt and quench of the film with PET-MAD, 16 runs (143 atoms): 2,087 to 2,747 s each on 4 vCPUs (AMD EPYC).", "relaxation of the sheet on the film with PET-MAD and D3, 16 runs (179 atoms): 453 to 645 s each on 4 vCPUs (AMD EPYC).", "r²SCAN+rVV10 relaxation of the stack in our DFT code, 16 runs (179 atoms): 103 to 230 s each on 16 vCPUs (AMD EPYC, Intel Xeon)."]}